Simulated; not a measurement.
{"formula": "Li2CdSiS4", "space_group": "Pmn2_1", "property": "dielectric response", "method": {"name": "r²SCAN perturbation theory, at 0 K", "program": "dft", "known_error": "In our tests against measurements, in r²SCAN, electronic permittivities of main-group and closed-shell compounds were typically 4% too high (65 crystals), and static ones under 20 were 4% off (85, mostly measured at room temperature)."}, "notes": ["The indices and the reflectance, at normal incidence, hold well below the gap and above the vibrations, and the polarisability is by Clausius and Mossotti's relation. A single permittivity is a mean over directions, and the single index and the reflectance follow from the mean electronic permittivity. The principal indices are listed lowest first, and the birefringence is their spread.", "Tensors have x along a and y in the plane of a and b, and a Born tensor is that of the atom at its site's listed position, with a row for each direction of the field. An element's sites are numbered in the structure's order.", "The listed frequencies are harmonic, at Γ and transverse, with each degenerate set given once. Stability away from Γ wasn't calculated.", "The static permittivity is for a cell that keeps its shape, so it leaves out any part from a piezoelectric strain.", "The remaining notes are on the crystal's structure and ground state.", "The gap in r²SCAN is typically 20 to 30% too narrow, by our tests."], "caution": "Some of these results are doubtful; see the notes after them.", "structure": {"cell": {"a": 7.662, "b": 6.801, "c": 6.342}, "sites": [["Li", "4b", 0.2457, 0.1702, 0], ["Cd", "2a", 0, 0.3554, 0.4998], ["Si", "2a", 0, 0.6756, 1.0006], ["S", "2a", 0, 0.3761, 0.903], ["S", "2a", 0, 0.6947, 0.3361], ["S", "4b", 0.223, 0.8282, 0.8825]], "relaxed_in": "r²SCAN", "starting_structure": "a calculated one from the Open Quantum Materials Database"}, "values": {"static_permittivity": 7.31, "electronic_permittivity": 4.35, "ionic_permittivity": 2.96, "refractive_index": 2.08, "principal_refractive_indices": [2.008, 2.101, 2.142], "birefringence": 0.133, "reflectance_below_the_gap": 0.124, "electronic_polarisability_Å3_per_formula_unit": 20.8, "static_permittivity_tensor": [[8.11, 0, 0], [0, 6.27, 0], [0, 0, 7.54]], "electronic_permittivity_tensor": [[4.59, 0, 0], [0, 4.03, 0], [0, 0, 4.41]], "born_charges_e": [{"site": "Li", "mean": 1.06, "tensor": [[0.91, 0.04, 0.05], [-0.01, 1.21, 0.06], [-0.08, -0.14, 1.07]]}, {"site": "Cd", "mean": 2.14, "tensor": [[2.48, 0, 0], [0, 1.67, 0.08], [0, -0.34, 2.26]]}, {"site": "Si", "mean": 2.71, "tensor": [[3.1, 0, 0], [0, 2.18, -0.21], [0, 0.64, 2.86]]}, {"site": "S1", "mean": -1.69, "tensor": [[-1.23, 0, 0], [0, -2.0, -0.31], [0, -0.5, -1.83]]}, {"site": "S2", "mean": -1.7, "tensor": [[-1.22, 0, 0], [0, -1.37, 0.23], [0, 0.01, -2.52]]}, {"site": "S3", "mean": -1.79, "tensor": [[-2.46, -0.31, 0.28], [-0.2, -1.46, 0.21], [0.22, 0.06, -1.45]]}], "infrared_active_frequencies_cm-1": [62, 72, 79, 95, 103, 126, 141, 165, 187, 194, 203, 210, 223, 254, 263, 273, 275, 290, 295, 340, 345, 349, 357, 357, 360, 376, 385, 386, 396, 425, 495, 506, 516, 521, 540], "permittivity_that_each_adds": [0.0, 0.0, 0.42, 0.21, 0.05, 0.13, 0.01, 0.0, 0.0, 0.0, 0.06, 0.14, 0.13, 0.04, 0.0, 0.04, 0.02, 0.11, 0.06, 0.09, 0.03, 0.01, 0.26, 0.35, 0.03, 0.0, 0.13, 0.03, 0.01, 0.0, 0.28, 0.21, 0.0, 0.01, 0.09], "other_optical_frequencies_cm-1": [52, 86, 152, 164, 205, 226, 344, 363, 384, 507], "highest_polar_longitudinal_frequency_cm-1": 565}, "ground_state": {"method": "r²SCAN", "program": "dft", "energy_above_hull_meV_per_atom": 0, "magnetic_order": "none"}, "notes_on_the_results": {"notes": ["The k-mesh may be coarse for the vibrations. It wasn't refined further, since a small error in their forces would change the static permittivity by under 4%.", "Of the 2.96 that the ions add to the mean permittivity, 0.42 comes from the vibration at 79 cm⁻¹ (kinetic energy 49% S and 41% Cd), 0.35 from that at 357 cm⁻¹ (87% Li and 12% S) and 0.28 from that at 495 cm⁻¹ (64% Si and 35% S). The polar vibrations' mean frequency, weighted by what each adds and taken over inverse squares, is 154 cm⁻¹.", "The lowest optical vibration's kinetic energy is 76% Cd and 20% S, and the highest one's 65% Si and 33% S."]}, "run_times": {"this_property": ["r²SCAN DFPT Γ-point phonons, permittivity and Born charges with their ground state (16 atoms, 36 k-points, further k-points of its own for the field's response): 6 s on one H100 GPU."]}}